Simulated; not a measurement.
{"formula": "BaZnO2", "space_group": "P3_121", "property": "point defect", "of": {"defect": "La on Ba's site"}, "method": {"name": "r²SCAN supercell at one k-point, searched from several starting structures in PBEsol, relaxed in VASP, given its energies by single points in our DFT code, corrected for its size, and set against HSE06's band edges", "program": "VASP 6.6.1 for the supercells' structures, with our DFT code for their energies, our DFT code for the band edges and the permittivity, and pydefect 0.10.1 for the correction", "known_error": "Twenty donors' levels were 0.15 eV from measured ones on average, but the seven deeper than 0.1 eV were 0.4 off and the worst 1.4; formation energies were 0.5 eV off for Schottky and Frenkel pairs, nearly all in halides, and a like calculation of neutral oxygen vacancies was 0.8 eV off. All those tests but the oxygen vacancies' had VASP's energies for the supercells, and not our DFT code's. The cells weren't relaxed again in our DFT code, which would usually change the energies only slightly."}, "notes": ["Charges from +1 to −1 were calculated, in a supercell of 72 atoms whose images lie 10.2 Å apart. There, at one mean-value k-point, away from Γ, VASP relaxed nine defect structures with PBEsol, and then, with r²SCAN, the best at each charge that the defect held. A relaxation stops, often at its first step in the second functional, once it is predicted to gain under 4 meV more in the first or 8 meV in the second, and that gain is counted. One that runs out of steps may have up to 50 meV left. The size correction (after Kumagai and Oba) uses a static permittivity of 13.2 to 14.4 by axis.", "The remaining notes are on the crystal's structure and ground state.", "The gap in r²SCAN is typically 20 to 30% too narrow, by our tests."], "values": {"host_band_gap_eV": 3.94, "stable_charges": [1, 0], "further_charges_may_be_stable": true, "transition_levels": [{"charges": "+1/0", "above_valence_band_eV": 3.91, "below_conduction_band_eV": 0.03, "kind": "shallow donor"}], "formation_energy_with_fermi_level_at_valence_band_top_eV": {"+1": -2.15, "0": 1.75, "-1": 5.93}, "formation_energy_with_fermi_level_in_mid_gap_eV": -0.18, "growth_for_these_energies": {"favours_the_defect": "most", "chemical_potentials_from_elements_at_0_K_eV": {"La": -4.43, "Ba": -2.54}, "in_equilibrium_with": ["solid ZnO from the Materials Project", "solid BaZn₁₃ from the Materials Project", "solid BaLa₂ZnO₅ from the Materials Project"]}}, "structure": {"cell": {"a": 5.88, "c": 6.729}, "sites": [["Ba", "3a", 0.3458, 0, "1/3"], ["Zn", "3b", 0.4162, 0, "5/6"], ["O", "6c", 0.1269, 0.7035, 0.9592]], "relaxed_in": "r²SCAN", "starting_structure": "a measured one from the Crystallography Open Database"}, "ground_state": {"method": "r²SCAN", "program": "our DFT code", "energy_above_hull_meV_per_atom": 0, "magnetic_order": "none"}, "notes_on_the_results": {"notes": ["Aligned by the mean electrostatic potential, HSE06's valence-band top lies 0.83 eV below r²SCAN's, and its conduction-band bottom 0.29 eV above r²SCAN's, whose gap is 2.82 eV with the supercell's settings. Unless it is said below, a deep level stays put while those edges move, so its depth changes by that edge's shift.", "The formation energies and levels are from single points in our DFT code with r²SCAN, at the same k-point, on the structures that VASP relaxed: the perfect cell's and the defect's at charges of +1 and −1. The elements' energies are our DFT code's too, as the chemical potentials are. The structures, the spins, the orbitals that decide which states count and the band masses are VASP's. So are r²SCAN's own gap and band edges above.", "The level (+1/0) is shallow: no deeper state of its electron was found by a search that began in PBEsol, and a hydrogen-like model with a calculated band mass of 0.39 free-electron masses binds it by roughly 0.029 eV. No negative state was found to be stable in the gap (though the crossing (+1/−1) lies only 0.11 eV inside the conduction band).", "At a charge of +1, it has 6 O at 2.41 to 2.81 Å and 2 Zn at 3.15 Å, where Ba had 6 O at 2.66 to 2.96 Å and 2 Zn at 3.19 Å.", "At a charge of −1 it or the atoms near it can rearrange, but the best such structure that was found misses being stable by 0.24 eV where it comes nearest: it has 5 O at 2.26 to 2.66 Å and 2 Zn at 3.12 to 3.28 Å, where Ba had 6 O at 2.66 to 2.96 Å and 2 Zn at 3.19 Å, and one Zn atom has moved 0.9 Å off its site.", "Where La has a partly filled d or f shell, its levels are less sure, since r²SCAN misplaces such a shell. At a charge of −1 each of the search's usual starting structures that settled in PBEsol left the extra electrons in its conduction band, which lies too low, or just below it, in an orbital that reaches far from the defect. In the perfect supercell, the best of nine other k-points puts the lowest empty level 0.81 eV higher than the usual one does. So four distorted starting structures were relaxed again at that k-point, whose total energies can't be set against the usual one's. The lowest structure that kept those electrons localised was relaxed in r²SCAN at the usual k-point, and kept them there too. Their orbital's largest share, 34%, is on one Zn.", "O₂ is taken as no richer than at 1000 K and 1 bar, and all else is at 0 K. With the Fermi level less than 2.15 eV above the valence-band top its energy is below zero, so it would form until it had pushed the Fermi level back.", "A DX centre isn't ruled out, since the search tried only a few distorted starting structures at a charge of −1. Only the nearest neighbours are listed, so longer bonds may be left out. HSE06 often makes so wide a gap too narrow, by a few tenths of an eV or, in the widest, by over 2 eV, so levels may lie further from one edge or both than is given, and one just inside the true gap may be missed. The edges' error also passes into the formation energies of charged states, and of those with a shallow or localised carrier."]}, "run_times": {"this_property": ["Our DFT code, r²SCAN single point, 4 runs: from 11 s (12 atoms, 4×4×4 k-mesh) to 56 s (72 atoms, 1 k-point, charged cell) on 4 vCPUs (Intel Xeon), summing to 2.1 min.", "Our DFT code, HSE06 single point with band energies (12 atoms, 4×4×4 k-mesh, bands at 1 k-point): 26 s on 16 vCPUs (AMD EPYC).", "Our DFT code, r²SCAN single point with band energies (12 atoms, 5×5×5 k-mesh, bands at 4 k-points): 8 s on 4 vCPUs (AMD EPYC 9R45).", "Our DFT code, r²SCAN DFPT Γ-point phonons, permittivity and Born charges with their ground state (12 atoms, 100 k-points, 100-point k-mesh for the density and further k-points of its own for the field's response): 86 s on 4 vCPUs (AMD EPYC 9R45).", "pydefect, finite-size charge corrections, 9 runs: 2 to 3 s each on 4 vCPUs, summing to 22 s.", "Its runs, timed or not, include those on the perfect crystal, and any on an element, but not those behind its hull of competing phases."]}}